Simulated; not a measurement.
{"formula": "Tl3Y3NpSe8", "space_group": "R-3m", "property": "relaxed structure and formation energy", "method": {"name": "r²SCAN+rVV10", "program": "dft", "known_error": "On compounds of Pa to Cm in our tests, with or without rVV10, it missed over 50 measured formation enthalpies by 0.07 to 0.08 eV per atom and 147 volumes by 2.2% on average."}, "notes": ["A learned potential took the relaxation's first steps, and DFT finished it. No distortion of lower symmetry was looked for, except any that an order of spins or orbitals brings, so the crystal may be unstable against one.", "The values with spin–orbit coupling rest on a further run, with no atom moved and the spins started along c. All the others leave it out. With Pa to Cm we haven't tested the coupling's effect on the formation energy against measurement, and it can differ much between functionals and between programs.", "The hull is built from a list of measured and predicted phases of these elements, in the same method. Most of those were relaxed by a learned potential and then loosely by DFT, which in a few left the potential's cell as it was.", "In our tests the cohesive energies of 22 transition metals missed by 0.4 eV per atom on average, and a compound carries its elements' errors in proportion.", "In our tests the cohesive energies of Th to Cm missed by up to 1 eV per atom.", "Without spin–orbit coupling, which lowers free atoms of Tl, Pb, Bi and Po, the cohesive energy is too high.", "A label such as Se1 counts that element's sites, in the structure's order.", "The formation energy is relative to hcp Tl, hcp Y (ferromagnetic in r²SCAN+rVV10, unlike the real metal; the moments lower that metal by about 40 meV per Y atom), α-Np and trigonal Se.", "Our list of phases has no other structure of this formula, so none was compared.", "A partly filled 5f shell has several states in r²SCAN, and a calculation can end in one that is up to 0.1 eV per atom above the lowest, with another gap and another ranking of the magnetic orders.", "The moments on neptunium are the spins alone, without the orbital moment, which opposes the spin and is usually as large or larger. The real moments on neptunium, and their order, may be quite different, or they may vanish.", "Neptunium has no stable isotope, so this crystal is radioactive.", "r²SCAN+rVV10 can choose the wrong magnetic order, or give one to a crystal that really has none."], "caution": "Some of these results are doubtful; see the notes after them.", "values": {"formation_energy_eV_per_atom": -1.593, "energy_above_hull_meV_per_atom": 22, "cohesive_energy_eV_per_atom": 4.7, "band_gap_eV": 0.7, "gap_is_direct": false, "least_direct_gap_eV": 0.85, "density_g_per_cm3": 6.38, "volume_Å3_per_atom": 30.33, "magnetic_order": "antiferromagnetic", "kind_of_order_is_decided_in_this_method": false, "net_moment_μB_per_formula_unit": 0.0, "formation_energy_with_spin_orbit_eV_per_atom": -1.56, "band_gap_with_spin_orbit_eV": 0.64, "dimensions_of_bonding": 3, "is_polar": false, "nearest_neighbours_Å": {"Np–Se": 2.84, "Y–Se": 2.86, "Tl–Se": 3.29}, "neighbours": {"Tl": "6 Se at 3.29 Å [TlSe₆ octahedron, angles 77 to 103°]", "Y": "6 Se (2 at 2.86 and 4 at 2.87 Å) [YSe₆ octahedron, angles 87 to 93°]", "Np": "6 Se at 2.84 Å [NpSe₆ octahedron]", "Se1": "3 Y at 2.86 Å and 3 Tl at 3.29 Å", "Se2": "1 Np at 2.84 Å, 2 Y at 2.87 Å and 2 Tl at 3.29 Å"}, "lowest_mixture_of_other_formulas": [{"formula": "TlYSe2", "space_group": "R-3m", "share_of_atoms": 0.8, "formation_energy_eV_per_atom": -1.608, "structure_is_from": "the Materials Project"}, {"formula": "NpSe2", "space_group": "Pbcm", "share_of_atoms": 0.2, "formation_energy_eV_per_atom": -1.643, "structure_is_by_analogy": true}], "energy_above_that_mixture_meV_per_atom": 22}, "structure": {"cell": {"a": 8.257, "c": 23.115}, "sites": [["Tl", "9d", 0.5, 0, 0.5], ["Y", "9e", 0.5, 0, 0], ["Np", "3a", 0, 0, 0], ["Se", "6c", 0, 0, 0.2648], ["Se", "18h", 0.165, 0.835, 0.0681]], "relaxed_in": "r²SCAN+rVV10", "before_relaxation": {"source": "a calculated one from the Alexandria database", "space_group": "R-3m", "cell": {"a": 8.329, "c": 23.477}, "sites": [["Tl", "9d", 0.5, 0, 0.5], ["Y", "9e", 0.5, 0, 0], ["Np", "3a", 0, 0, 0], ["Se", "6c", 0, 0, 0.2652], ["Se", "18h", 0.1644, 0.8356, 0.0671]]}}, "notes_on_the_results": {"notes": ["Through its 6 Se, Tl shares edges with 4 Tl, 4 Y and 2 Np, and corners with 6 Y. Through its 6 Se, Y shares edges with 4 Tl, 4 Y and 2 Np, and corners with 6 Tl. Through its 6 Se, Np shares edges with 6 Tl and 6 Y.", "The magnetic order is undecided, since the states that were compared may fill their orbitals differently.", "Its gap is called direct or indirect in the zone of the magnetic cell, which is twice as large as the crystal's primitive cell and folds its bands. r²SCAN puts the filled 5f levels of neptunium too high and the empty ones too low, so the real gap may be much wider than r²SCAN's.", "Spin–orbit coupling changes the gap by at most a third, and on average narrows the direct gaps by under a third of the least one, so the bands are taken not to be inverted by it. Its band edges weren't searched for again with spin–orbit coupling, so its gap with that may be too wide."]}, "run_times": {"relaxation_and_ground_state": ["The learned potential PET-OMat, first guess at the structure, which DFT may not use (15 atoms): 6 s on 4 vCPUs (AMD EPYC).", "r²SCAN+rVV10 single point, 2 runs (15 atoms, spin-polarised): 2.2 min (50 k-points, light settings) and 2.8 min (25 k-points) on 4 vCPUs (Intel Xeon).", "r²SCAN+rVV10 single point, 7 runs (spin-polarised, light settings): from 54 s (15 atoms, 100 k-points) to 3.2 min (30 atoms, 64 k-points) on 16 vCPUs, summing to 11 min.", "r²SCAN+rVV10 relaxation, 5 runs (spin-polarised): from 59 s (15 atoms, 25 k-points, 6 steps) to 9.4 min (30 atoms, 24 k-points, 5 steps) on 16 vCPUs, summing to 21 min.", "r²SCAN+rVV10 single point with band energies, 3 runs (30 atoms, spin-polarised): from 4.6 min (15 k-points, bands at 11 k-points) to 8.6 min (50 k-points, bands at 66 k-points) on 16 vCPUs (Intel Xeon), summing to 18 min.", "r²SCAN+rVV10+SOC single point with band energies (30 atoms, 15 k-points, bands at 11 k-points): 14 min on 16 vCPUs (AMD EPYC).", "Together these used 17 vCPU-hours."]}}